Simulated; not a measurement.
{"formula": "MgZnNI", "space_group": "Pnma", "property": "effective masses", "method": {"name": "r²SCAN without spin–orbit coupling or phonons, as the bare bands' conductivity masses, averaged over each edge's carriers at 300 K", "program": "The DFT code and BoltzTraP2 26.3.1", "known_error": "In our tests against HSE06 with spin–orbit coupling, r²SCAN's mean masses were 8% off for the electrons of 12 semiconductors and 13% off for the holes of nine, which were mostly too light."}, "notes": ["A carrier's mass is the harmonic mean over directions.", "The distance to the next band is the least at one k-point, among the states within 0.1 eV of the edge.", "Spin–orbit coupling on its heavy atoms can change the masses markedly.", "Coordinates of k are in the reciprocal axes of the conventional cell.", "The remaining notes are on the crystal's structure and ground state.", "The gap in r²SCAN is typically 20 to 30% too narrow, by our tests."], "caution": "Some of these results are doubtful; see the notes after them.", "values": {"electron_mass_mₑ": 0.25, "electron_masses_by_direction_mₑ": {"along b": 0.2, "along c": 0.27, "along a": 0.32}, "electron_density_of_states_mass_mₑ": 0.25, "effective_density_of_conduction_states_at_300_K_per_cm3": 3.2e+18, "conduction_bottom_at": "Γ", "distance_to_the_next_conduction_band_eV": 0.83, "hole_mass_mₑ": 1.9, "hole_masses_by_direction_mₑ": {"along a": 1.2, "along c": 2.0, "along b": 4.1}, "hole_density_of_states_mass_mₑ": 7.0, "effective_density_of_valence_states_at_300_K_per_cm3": 4.6e+20, "valence_top_at": "Γ", "distance_to_the_next_valence_band_eV": 0.0}, "structure": {"cell": {"a": 6.659, "b": 6.071, "c": 8.229}, "sites": [["Mg", "4c", 0.1492, 0.25, 0.3145], ["Zn", "4a", 0, 0, 0], ["N", "4c", 0.448, 0.25, 0.3738], ["I", "4c", 0.424, 0.25, 0.8762]], "relaxed_in": "r²SCAN", "starting_structure": "a calculated one, made by putting other elements into a structure from the Materials Project or the Crystallography Open Database and relaxing it with the learned potential PET-OMat"}, "ground_state": {"method": "r²SCAN", "program": "dft", "energy_above_hull_meV_per_atom": 2, "magnetic_order": "none"}, "notes_on_the_results": {"notes": ["With spin–orbit coupling the valence top is at a point near k = (0, 0.42, 0), so the holes' masses may differ from these."]}, "run_times": {"this_property": ["r²SCAN single point with band energies, 6 runs (16 atoms, 36 k-points): from 8 s (bands at 39 k-points) to 43 s (bands at 222 k-points) on 16 vCPUs, summing to 1.8 min.", "r²SCAN single point with band energies (16 atoms, 36 k-points, bands at 1 k-point): 12 s on 4 vCPUs (Intel Xeon).", "BoltzTraP2, band interpolation and Boltzmann transport (16 atoms, 7 bands, 732 irreducible k-points): 20 s on 4 vCPUs (AMD EPYC).", "Together these used 31 vCPU-minutes."]}}